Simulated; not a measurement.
{"title": "Dissociative adsorption, on bare Cu(111): H₂O dissociates at a bond to H", "sort": "dissociative adsorption", "process": "Steps of this sort occur in chemical vapour and atomic layer deposition. These molecules and this surface are one of many combinations that were calculated for comparison, and need not be a working process.", "equation": "H₂O → OH* + H*", "notation": "A star marks what is bound to the surface.", "surface": "bare Cu(111)", "molecules": ["H₂O, water"], "series": [{"series": "on several surfaces: H₂O dissociates at a bond to H", "what_changes": "the surface", "here": "bare Cu(111)"}, {"series": "on bare Cu(111): HY dissociates at a bond to H", "what_changes": "the molecule HY", "here": "H₂O"}], "method": {"slab": "The slab was cut from the bulk crystal, with 4 atomic layers. The lowest 2 are held at the bulk's places. The cell has r²SCAN+rVV10's own lattice constants. For this record DFT relaxed all but the 32 held atoms of the slab's 64 (Cu₆₄), in a periodic cell of 10.07 by 10.07 Å at 120° (0.88 nm²) that is 22.5 Å high.", "dft": "Plane-wave PAW DFT in our DFT code, with a cutoff of 540 eV (around which the plane waves fade out), a 4×4 mesh of k-points shifted from Γ by 0.5 and 0.5 of a step, Gaussian smearing of 0.2 eV and a dipole correction. Each gas is one molecule in a box, at the same cutoff. Structures were converged on r²SCAN+rVV10's own forces, to 0.03 eV/Å unless a doubt says otherwise, by our optimiser, in which a learned potential only chooses the next point. Each energy is then a single point with a search for lower electronic states, magnetic ones included. The values in rev-vdW-DF2 and RPBE are such single points on r²SCAN+rVV10's structures, and not those methods' own minima or saddles. RPBE has no dispersion term, so can put a state that dispersion binds, as it does a large adsorbed molecule, far too high.", "search": "Paths were searched with the potential PET-MAD (PET-MAD-S 1.6, learned from r²SCAN without spin), with D3(BJ) added. From 2 choices of reacting atoms it relaxed 202 poses with the bonds half made, tried to climb from 17 of them to saddles, and drove the bonds from 20 other starts, and found 34 paths, repeats included. The choices were of these sorts: over one Cu atom; with the molecule's H brought to a Cu atom bonded to nine Cu, and its O to a Cu atom bonded to nine Cu. A second learned potential made 136 further searches for saddles and relaxed 200 poses of the adsorbed gas. The path that is given began as the second potential's proposal. 5 of the lowest paths were then tried in DFT. The record gives one that runs downhill from the gas if there is one, and otherwise the lowest, preferring those without side reactions. Each saddle has a negative curvature in DFT, and was followed down on both sides. A lower path, or another reaction altogether, may exist. Any barrier between the gas and the path's start wasn't searched for in DFT.", "zero_point_terms": "They are harmonic, from the vibrations of 5 atoms at and around the reacting bonds, with all the others held. Each is for r²SCAN+rVV10's own states, and needn't suit a method whose value is between others.", "warnings": "The optimiser's points go through the program's interface for dynamics, which can warn of a trajectory's energy whenever the search jumps to an unrelated structure. A real change of electronic state at a given structure shows against its single point, and is then listed as a doubt."}, "known_errors": ["This sort of step missed our check against measurements. Against 10 barriers from the gas to the dissociation of H₂, CH₄ and NH₃ on elemental metals, derived from experiments, r²SCAN+rVV10 was off by 0.34 eV on average (55% of their mean size), and too low in 9. Of 24 differences over 0.3 eV between those cases, r²SCAN+rVV10 had the right sign in 24, and was off by 0.26 eV (35%) on average. Most of the references are for a rigid face, where ours relaxes. That of H₂ on Ru is on the way in from the gas, where ours is a later saddle. No precursor was checked.", "In 97 random steps of this kind, searched with one potential, a second search with twice the tries found a path more than 0.1 eV lower, or one with no barrier, in 16, where barriers averaged 0.9 eV. Three slower ones hadn't ended, and neither search can find a mechanism that wasn't among its routes.", "On our structures, mostly of non-metals, VASP's single points repeated 133 of r²SCAN+rVV10's barriers to 0.008 eV on average (1% of their mean size), and 159 reaction energies to 0.012 eV (1%). A finer k-mesh moved such values by under 0.01 eV on average (under 1%), and by 0.17 eV at most.", "Energies are electronic ones, extrapolated to no smearing, with no zero-point, thermal or entropy terms and no spin–orbit coupling. They hold for this slab and coverage, and the slab's size wasn't varied for this case."], "reacting_bonds": {"site_and_mechanism": "with the molecule's H brought to a Cu atom bonded to nine Cu, and its O to a Cu atom bonded to nine Cu", "bonds_to_break": ["H66–O65"], "pairs_that_the_search_drew_together": ["H66–Cu60", "O65–Cu59"]}, "outcome": "One saddle was found on the path.", "values": [{"quantity": "barrier", "definition": "The energy of the saddle less that of the path's start.", "eV": {"r²SCAN+rVV10": 1.19, "rev-vdW-DF2": 1.24, "RPBE": 1.44}, "agreement": "The slab's 2 methods with dispersion span 0.05 eV, or 4% of r²SCAN+rVV10's value.", "zero_point_term_to_add_eV": {"r²SCAN+rVV10": -0.22}}, {"quantity": "saddle's energy from the gas", "definition": "The energy of the saddle less that of the reactants apart. It's negative where the saddle lies below the gas's level.", "eV": {"r²SCAN+rVV10": 0.76, "rev-vdW-DF2": 0.95, "RPBE": 1.51}, "agreement": "The slab's 2 methods with dispersion agree on the sign, and span 0.19 eV, or 25% of r²SCAN+rVV10's value. RPBE, without dispersion, has the same sign as r²SCAN+rVV10.", "zero_point_term_to_add_eV": {"r²SCAN+rVV10": -0.16}}, {"quantity": "reverse barrier", "definition": "The energy of the saddle less that of the path's end.", "eV": {"r²SCAN+rVV10": 1.33, "rev-vdW-DF2": 1.1, "RPBE": 0.99}, "agreement": "The slab's 2 methods with dispersion span 0.23 eV, or 17% of r²SCAN+rVV10's value.", "zero_point_term_to_add_eV": {"r²SCAN+rVV10": -0.11}}, {"quantity": "largest rise", "definition": "Each method's own largest rise from one state to a later one, between the reactants and the products, among the states that it calculated. In r²SCAN+rVV10 it's from the path's start to the saddle.", "eV": {"r²SCAN+rVV10": 1.19, "rev-vdW-DF2": 1.24, "RPBE": 1.51}, "agreement": "The slab's 2 methods with dispersion span 0.05 eV, or 4% of r²SCAN+rVV10's value.", "zero_point_term_to_add_eV": {"r²SCAN+rVV10": -0.22}}, {"quantity": "adsorption energy", "definition": "The energy of the path's start less that of the reactants apart. It's negative where the gas binds, before it reacts. Only places near the reacting sites were searched.", "eV": {"r²SCAN+rVV10": -0.43, "rev-vdW-DF2": -0.29, "RPBE": 0.07}, "agreement": "The slab's 2 methods with dispersion agree on the sign, and span 0.14 eV, or 33% of r²SCAN+rVV10's value. RPBE, without dispersion, has the opposite sign to r²SCAN+rVV10.", "zero_point_term_to_add_eV": {"r²SCAN+rVV10": 0.07}}, {"quantity": "reaction energy", "definition": "The energy of the path's end less that of the reactants apart. It's negative where the step releases energy. The product is the minimum in which this path ends, and may not be the lowest.", "eV": {"r²SCAN+rVV10": -0.57, "rev-vdW-DF2": -0.15, "RPBE": 0.52}, "agreement": "The slab's 2 methods with dispersion agree on the sign, and span 0.42 eV, or 74% of r²SCAN+rVV10's value. RPBE, without dispersion, has the opposite sign to r²SCAN+rVV10.", "zero_point_term_to_add_eV": {"r²SCAN+rVV10": -0.05}}, {"quantity": "reaction energy to the lowest product found", "definition": "The same equation's energy, to the lowest product of a separate search over sites and conformers, which a learned potential proposed and DFT relaxed. No path to that product was calculated. This case's series take this value. Its route or site, before it relaxed: with the molecule's H brought to a Cu atom bonded to nine Cu, and its O to a Cu atom bonded to nine Cu. In it O65 is bonded to H67, Cu63, Cu59 and Cu58; H66 is bonded to Cu64, Cu60 and Cu61.", "eV": {"r²SCAN+rVV10": -0.64, "rev-vdW-DF2": -0.22, "RPBE": 0.43}, "agreement": "The slab's 2 methods with dispersion agree on the sign, and span 0.42 eV, or 66% of r²SCAN+rVV10's value. RPBE, without dispersion, has the opposite sign to r²SCAN+rVV10."}], "rate_constants": {"about": "log₁₀ of rates in s⁻¹ over one saddle at one site, by harmonic transition-state theory. Each takes its method's energies, and r²SCAN+rVV10's quantum vibrations of the atoms that the zero-point terms cover, with those under 50 cm⁻¹ raised to that. The spread is that of the methods with dispersion. It isn't the whole error, since tunnelling, other paths, anharmonic motion and the other atoms' entropy are left out. None is given where a barrier is too low for the theory, or from a molecule that the method binds by under 3kT. They haven't been checked against measurements, and aren't rates of growth or etching.", "tables": [{"of": "From the gas over the saddle. It's for a free site and an ideal gas at 1 Torr, and holds while adsorbed molecules mostly desorb again. None is given where they would mostly fill the site.", "rates": [{"celsius": 100, "log10_per_second": {"r²SCAN+rVV10": -5.2, "rev-vdW-DF2": -7.8, "RPBE": -15.3}, "spread_in_decades": 2.6}, {"celsius": 200, "log10_per_second": {"r²SCAN+rVV10": -3.5, "rev-vdW-DF2": -5.5, "RPBE": -11.4}, "spread_in_decades": 2.0}, {"celsius": 300, "log10_per_second": {"r²SCAN+rVV10": -2.3, "rev-vdW-DF2": -3.9, "RPBE": -8.8}, "spread_in_decades": 1.6}, {"celsius": 400, "log10_per_second": {"r²SCAN+rVV10": -1.4, "rev-vdW-DF2": -2.8, "RPBE": -7.0}, "spread_in_decades": 1.4}]}, {"of": "From the path's start over the saddle. The molecule can desorb instead, so this doesn't rank gases by how readily they react.", "rates": [{"celsius": 100, "log10_per_second": {"r²SCAN+rVV10": -0.9, "rev-vdW-DF2": -1.5, "RPBE": null}, "spread_in_decades": 0.6}, {"celsius": 200, "log10_per_second": {"r²SCAN+rVV10": 1.9, "rev-vdW-DF2": 1.4, "RPBE": null}, "spread_in_decades": 0.5}, {"celsius": 300, "log10_per_second": {"r²SCAN+rVV10": 3.7, "rev-vdW-DF2": 3.3, "RPBE": null}, "spread_in_decades": 0.4}, {"celsius": 400, "log10_per_second": {"r²SCAN+rVV10": 5.0, "rev-vdW-DF2": 4.7, "RPBE": null}, "spread_in_decades": 0.3}]}, {"of": "Backwards from the path's end over the saddle.", "rates": [{"celsius": 100, "log10_per_second": {"r²SCAN+rVV10": -3.0, "rev-vdW-DF2": 0.1, "RPBE": 1.6}, "spread_in_decades": 3.1}, {"celsius": 200, "log10_per_second": {"r²SCAN+rVV10": 0.6, "rev-vdW-DF2": 3.1, "RPBE": 4.3}, "spread_in_decades": 2.5}, {"celsius": 300, "log10_per_second": {"r²SCAN+rVV10": 3.0, "rev-vdW-DF2": 5.1, "RPBE": 6.1}, "spread_in_decades": 2.1}, {"celsius": 400, "log10_per_second": {"r²SCAN+rVV10": 4.7, "rev-vdW-DF2": 6.5, "RPBE": 7.3}, "spread_in_decades": 1.8}]}]}, "states": {"about": "All of these are r²SCAN+rVV10's, unless a key names another method. An atom's number is its place in the cell, and a bonded neighbour is any atom within about 1.3 times the sum of the covalent radii, which at a saddle can be a mere contact. Energies count from the surface before the step, with any arriving gas far away. An imaginary wavenumber is from DFT's curvature along a direction that the optimiser's model gave, so its size is a lower limit. Stiff vibrations are the harmonic ones above 1300 cm⁻¹, of the atoms around the reacting bonds alone. Where a molecule has no bound empty level, its LUMO is a state of its box. A d band's centre is taken from 10 eV below the Fermi level to 5 eV above. The dipole is the whole cell's, and is positive where its positive end is on top.", "in_order": [{"state": "the surface before the step", "is": "a minimum", "bonded_neighbours_Å": {"Cu59": "9 Cu at 2.50 to 2.52", "Cu60": "9 Cu at 2.50 to 2.52"}, "bader_charges_e": {"Cu59": -0.03, "Cu60": -0.03}, "work_function_eV": 4.93, "d_band_centres_from_the_fermi_level_eV": {"Cu59": -2.64, "Cu60": -2.64}, "dipole_e_Å": 0.0}, {"state": "the arriving gas", "is": "a molecule of H₂O", "lengths_Å": {"H66–O65": 0.96}, "stiff_vibrations_per_cm": [1642, 3811, 3913], "bonded_neighbours_Å": {"O65": "H66 0.96, H67 0.96", "H66": "O65 0.96"}, "bader_charges_e": {"O65": -1.13, "H66": 0.57}, "homo_lumo_gap_eV": {"r²SCAN+rVV10": 7.22}}, {"state": "the path's start", "is": "a minimum", "energy_eV": -0.43, "lengths_Å": {"H66–O65": 0.97, "H66–Cu60": 3.04, "O65–Cu59": 2.22}, "stiff_vibrations_per_cm": [1608, 3695, 3797], "bonded_neighbours_Å": {"Cu59": "O65 2.22, 9 Cu at 2.54 to 2.56", "Cu60": "9 Cu at 2.48 to 2.54", "O65": "H67 0.97, H66 0.97, Cu59 2.22", "H66": "O65 0.97"}, "bader_charges_e": {"Cu59": 0.14, "Cu60": -0.06, "O65": -1.16, "H66": 0.59, "sum over the atoms from the gas": 0.02}, "work_function_eV": 4.36, "dipole_e_Å": 0.28}, {"state": "the saddle", "is": "a saddle", "energy_eV": 0.76, "lengths_Å": {"H66–O65": 1.4, "H66–Cu60": 1.86, "O65–Cu59": 2.1}, "imaginary_wavenumber_per_cm": 1349, "stiff_vibrations_per_cm": [3690], "bonded_neighbours_Å": {"Cu59": "O65 2.10, 9 Cu at 2.51 to 2.63", "Cu60": "9 Cu at 2.45 to 2.70", "O65": "H67 0.97, Cu59 2.10, Cu55 2.19", "H66": "Cu55 1.85"}, "bader_charges_e": {"Cu59": 0.17, "Cu60": 0.08, "O65": -1.13, "H66": 0.1, "sum over the atoms from the gas": -0.45}, "work_function_eV": 4.53, "dipole_e_Å": 0.2, "other_bonds_since_the_reactants": "Cu55–O65 and Cu55–H66 formed"}, {"state": "the path's end", "is": "a minimum", "energy_eV": -0.57, "lengths_Å": {"H66–O65": 2.81, "H66–Cu60": 1.72, "O65–Cu59": 1.99}, "stiff_vibrations_per_cm": [3797], "bonded_neighbours_Å": {"Cu59": "O65 1.99, 9 Cu at 2.45 to 2.70", "Cu60": "H66 1.72, 9 Cu at 2.49 to 2.58", "O65": "H67 0.96, Cu54 1.97, Cu59 1.99, Cu55 2.05", "H66": "Cu56 1.67, Cu60 1.72, Cu55 1.79"}, "bader_charges_e": {"Cu59": 0.2, "Cu60": 0.08, "O65": -1.21, "H66": -0.3, "sum over the atoms from the gas": -0.92}, "work_function_eV": 4.45, "dipole_e_Å": 0.24, "other_bonds_since_the_reactants": "Cu54–O65, Cu55–O65, Cu55–H66 and Cu56–H66 formed"}]}, "structures": {"about": "Positions in Å of the reacting groups and the atoms that hold them, with the vacuum along +z. The slab is periodic in its plane, so two bonded atoms may be printed a cell apart. The minima and saddles are r²SCAN+rVV10's.", "the path's start": "Cu54 6.27 -0.74 12.12; Cu55 5.01 1.46 12.12; Cu56 3.77 3.64 12.14; Cu59 7.54 1.46 12.23; Cu60 6.27 3.66 12.12; O65 7.44 1.46 14.45; H66 6.68 2.04 14.65; H67 7.15 0.57 14.70", "the saddle": "Cu54 6.28 -0.77 12.11; Cu55 4.96 1.40 12.13; Cu56 3.81 3.62 12.21; Cu59 7.55 1.45 12.24; Cu60 6.29 3.75 12.10; O65 6.25 2.02 13.79; H66 5.21 2.82 13.29; H67 6.06 1.63 14.66", "the path's end": "Cu54 6.29 -0.83 12.18; Cu55 4.95 1.51 12.27; Cu56 3.75 3.66 12.17; Cu59 7.64 1.50 12.18; Cu60 6.28 3.69 12.16; O65 6.37 0.66 13.47; H66 4.98 3.08 13.13; H67 6.41 0.65 14.43"}, "run_times": ["search for the step's paths with the learned potential PET-MAD and D3(BJ) (67 atoms): 770 s on 16 vCPUs (Intel Xeon).", "first guesses at the step's saddles with the learned potential PET-MAD and D3(BJ) (67 atoms): 267 s on 16 vCPUs (AMD EPYC).", "searches for saddles and their ends with a learned potential, and not DFT, 3 runs (67 atoms): 28 to 71 s each on one shared H100.", "turning groups about their bonds, with no energies: 2 s on 4 vCPUs (AMD EPYC).", "relaxations with a learned potential, and not DFT, 2 runs (67 atoms): 18 to 44 s each on one shared H100.", "checks of the proposed structures with the learned potential PET-MAD and D3(BJ), 2 runs (67 atoms): 13 to 40 s each on 8 vCPUs (AMD EPYC, Intel Xeon).", "r²SCAN+rVV10 relaxation in our DFT code, with the learned potential PET-MAD choosing the steps, 7 runs (64 to 67 atoms): 80 to 300 s each on 16 vCPUs (AMD EPYC, Intel Xeon).", "r²SCAN+rVV10 single point in our DFT code, with a search for lower electronic states, 10 runs (64 to 67 atoms): 548 to 1,330 s each on 16 vCPUs (AMD EPYC, Intel Xeon, Intel Xeon 6975P-C, Intel Xeon Platinum 8375C).", "r²SCAN+rVV10 relaxation of a molecule in our DFT code, with the learned potential PET-MAD choosing the steps (3 atoms): 12 s on 8 vCPUs (AMD EPYC).", "r²SCAN+rVV10 single point of a molecule in our DFT code, with a search for lower electronic states (3 atoms): 15 s on 8 vCPUs (AMD EPYC).", "r²SCAN+rVV10 search for saddles and their ends in our DFT code, with the learned potential PET-MAD choosing the steps (67 atoms): 2,281 s on 16 vCPUs (AMD EPYC).", "search for the lowest product with the learned potential PET-MAD and D3(BJ) (67 atoms): 172 s on 16 vCPUs (AMD EPYC).", "rev-vdW-DF2 single point in our DFT code, with a search for lower electronic states, 2 runs (64 to 67 atoms): 359 to 702 s each on 16 vCPUs (AMD EPYC, AMD EPYC 9755).", "RPBE single point in our DFT code, with a search for lower electronic states, 2 runs (64 to 67 atoms): 254 to 318 s each on 16 vCPUs (AMD EPYC, Intel Xeon 6975P-C).", "rev-vdW-DF2 single point of a molecule in our DFT code, with a search for lower electronic states (3 atoms): 11 s on 8 vCPUs (AMD EPYC).", "RPBE single point of a molecule in our DFT code, with a search for lower electronic states (3 atoms): 6 s on 8 vCPUs (AMD EPYC).", "rev-vdW-DF2 single points on 3 structures in our DFT code, with a search for lower electronic states (67 atoms): 1,881 s on 16 vCPUs (Intel Xeon).", "RPBE single points on 3 structures in our DFT code, with a search for lower electronic states (67 atoms): 1,746 s on 16 vCPUs (Intel Xeon).", "r²SCAN+rVV10 force constants by finite differences in our DFT code, 4 runs (64 to 67 atoms): 419 to 1,842 s each on 16 vCPUs (AMD EPYC, Intel Xeon, Intel Xeon 6975P-C).", "r²SCAN+rVV10 force constants by finite differences in our DFT code (3 atoms): 35 s on 8 vCPUs (AMD EPYC)."]}